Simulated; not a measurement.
{"formula": "Pt3Ag2", "space_group": "R-3m", "property": "electric field gradients and quadrupole couplings", "method": {"name": "r²SCAN", "program": "dft", "known_error": "In our tests on 74 crystals, 83 quadrupole couplings of various elements lay typically 10% from the measured ones, and within 25% four times in five, though small ones can be far off."}, "notes": ["Spin–orbit coupling is left out, which can move the gradients at and beside Pt. In our tests it moved some heavy elements' by next to nothing, and Bi's in Bi₂Se₃ by over half."], "caution": "Some of these results are doubtful; see the notes after them.", "values": {"sites": null}, "structure": {"cell": {"a": 2.774, "c": 35.715}, "sites": [["Pt", "3a", 0, 0, 0], ["Pt", "6c", 0, 0, 0.1998], ["Ag", "6c", 0, 0, 0.4003]], "relaxed_in": "r²SCAN", "starting_structure": "a calculated one from the Alexandria database"}, "ground_state": {"method": "r²SCAN", "program": "dft", "energy_above_hull_meV_per_atom": 22, "magnetic_order": "none"}, "notes_on_the_results": {"notes": ["The gradients are for atoms at rest. Vzz is the tensor's principal value of largest size, in 10²¹ V/m², and η its asymmetry. A site's number counts its element's sites in the structure's order. None is given as a value, since a gradient at Pt didn't settle.", "The gradient at Pt1 didn't settle, since its Vzz of about +0.23 changes by 0.77 on a coarser mesh of k-points.", "At Pt2, Vzz = −7.61 along c and η = 0.", "By Löwdin's projections, Pt2's d orbitals hold 9.03 electrons, and dxy + dx²−y² − (dxz + dyz)/2 − dz² is −0.26, with z along the axis of Vzz. These counts move charge from anions to cations, so they compare only between sites with like neighbours, and to about 0.03 electron. A positive imbalance makes Vzz more positive, but uneven p orbitals, which aren't counted, often outweigh it.", "Vzz at other sites: Ag −4.58.", "At another element's site that isn't called unsure, a coarser mesh of k-points may change the gradient by up to a quarter, or by 0.04 × 10²¹ V/m² where it is small."]}, "run_times": {"this_property": ["r²SCAN single point with electric field gradients (5 atoms, 5,400 k-points, 800 eV cutoff): 22 s on 16 vCPUs (AMD EPYC).", "r²SCAN single point with electric field gradients (5 atoms, 2,704 k-points, 800 eV cutoff): 46 s on 4 vCPUs (AMD EPYC).", "r²SCAN single point (5 atoms, 1,323 k-points): 12 s on 4 vCPUs (AMD EPYC).", "Together these used 9.7 vCPU-minutes."]}}